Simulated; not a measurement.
{"formula": "LaOs2B2", "space_group": "Fddd", "property": "plasma frequency and Fermi velocity", "method": {"name": "r²SCAN", "program": "The DFT code and BoltzTraP2 26.3.1", "known_error": "In our tests on 28 metals, its plasma frequencies missed the measured ones by 13% in the median and were mostly too high, most of all in the magnets Fe and FeSn, at 1.7 and 2.6 times the measured."}, "notes": ["BoltzTraP2 interpolated the bands from 621 irreducible k-points. The sums over the Fermi surface are at 300 K, without spin–orbit coupling. The plasma frequency is Drude's, unscreened. All electrons are taken to have one mean free path λ, which isn't calculated. Correlations that make electrons heavier are left out."], "values": {"plasma_frequency_eV": 2.88, "rms_fermi_velocity_1e5_m_per_s": 4.01, "resistivity_times_mean_free_path_1e-16_ohm_m2": 25.3, "lowest_plasma_frequency_eV": 2.05, "highest_plasma_frequency_eV": 3.22, "resistivity_times_mean_free_path_along_best_axis_1e-16_ohm_m2": 20.8, "resistivity_times_mean_free_path_along_worst_axis_1e-16_ohm_m2": 42.9}, "structure": {"origin_choice": 2, "cell": {"a": 6.581, "b": 9.183, "c": 10.181}, "sites": [["La", "8a", 0.125, 0.125, 0.125], ["Os", "16g", 0.125, 0.125, 0.4883], ["B", "16f", 0.125, 0.4442, 0.125]], "relaxed_in": "r²SCAN", "starting_structure": "a calculated one from the Materials Project"}, "ground_state": {"method": "r²SCAN", "program": "dft", "energy_above_hull_meV_per_atom": 0, "magnetic_order": "none"}, "notes_on_the_results": {"notes": ["The plasma frequency is 3.22 eV along c, 3.20 along b and 2.05 along a, with a root mean square of 2.88. On their own k-mesh, these sums have 0.30 states per eV and atom at the Fermi level.", "The resistivity times λ is 20.8 × 10⁻¹⁶ Ω m² along b, 21.1 along c and 42.9 along a, with a harmonic mean of 25.3."]}, "run_times": {"this_property": ["r²SCAN single point with band energies, 5 runs (10 atoms, 288 k-points): from 8 s (bands at 95 k-points) to 19 s (bands at 621 k-points) on 16 vCPUs (AMD EPYC), summing to 60 s.", "BoltzTraP2, band interpolation and Boltzmann transport, 3 runs (10 atoms, 6 bands): from 3 s (240 irreducible k-points) to 4 s (621 irreducible k-points) on 4 vCPUs (Intel Xeon), summing to 11 s.", "Together these used 17 vCPU-minutes."]}}